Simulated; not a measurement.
{"formula": "YPd4Au2", "space_group": "I4/mmm", "property": "plasma frequency and Fermi velocity", "method": {"name": "r²SCAN", "program": "The DFT code and BoltzTraP2 26.3.1", "known_error": "In our tests on 28 metals, its plasma frequencies missed the measured ones by 13% in the median and were mostly too high, most of all in the magnets Fe and FeSn, at 1.7 and 2.6 times the measured."}, "notes": ["BoltzTraP2 interpolated the bands from 163 irreducible k-points. The sums over the Fermi surface are at 300 K, without spin–orbit coupling. The plasma frequency is Drude's, unscreened. All electrons are taken to have one mean free path λ, which isn't calculated. Correlations that make electrons heavier are left out."], "values": {"plasma_frequency_eV": 4.22, "rms_fermi_velocity_1e5_m_per_s": 5.96, "resistivity_times_mean_free_path_1e-16_ohm_m2": 17.8, "lowest_plasma_frequency_eV": 3.94, "highest_plasma_frequency_eV": 4.72, "resistivity_times_mean_free_path_along_best_axis_1e-16_ohm_m2": 14.6, "resistivity_times_mean_free_path_along_worst_axis_1e-16_ohm_m2": 20.0}, "structure": {"cell": {"a": 6.746, "c": 5.43}, "sites": [["Y", "2a", 0, 0, 0], ["Pd", "8h", 0.2985, 0.2985, 0], ["Au", "4d", 0, 0.5, 0.25]], "relaxed_in": "r²SCAN", "starting_structure": "a calculated one from the Alexandria database"}, "ground_state": {"method": "r²SCAN", "program": "dft", "energy_above_hull_meV_per_atom": 72, "magnetic_order": "none"}, "notes_on_the_results": {"notes": ["The plasma frequency is 3.94 eV in the ab plane and 4.72 along c, with a root mean square of 4.22. On their own k-mesh, these sums have 0.34 states per eV and atom at the Fermi level.", "The resistivity times λ is 20.0 × 10⁻¹⁶ Ω m² in the ab plane and 14.6 along c, with a harmonic mean of 17.8."]}, "run_times": {"this_property": ["r²SCAN single point with band energies, 2 runs (7 atoms, 7×7×7 k-mesh): 14 s (bands at 75 k-points) and 17 s (bands at 163 k-points) on 4 vCPUs.", "r²SCAN single point with band energies (7 atoms, 7×7×7 k-mesh, bands at 320 k-points): 9 s on 16 vCPUs (AMD EPYC).", "BoltzTraP2, band interpolation and Boltzmann transport, 2 runs (7 atoms, 5 bands): 7 s (75 irreducible k-points) and 7 s (163 irreducible k-points) on 4 vCPUs (Intel Xeon).", "Together these used 5.4 vCPU-minutes."]}}